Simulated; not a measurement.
{"formula": "Y6Si2Te3S", "space_group": "C2/m", "property": "optical response and colour of a metal", "method": {"name": "r²SCAN+rVV10", "program": "dft", "known_error": "In our tests on 21 metals, its reflectance near 633 nm missed the measured one by 4 percentage points in the median, but by 19 to 28 in copper, TiN and AuAl₂, and in an earlier test by 38 in VN."}, "notes": ["The spectrum is that of independent particles, without local fields or spin–orbit coupling. The free electrons' damping isn't calculated, but taken as 0.1 eV. The transitions between bands are smeared by 0.1 eV, and their lifetimes, which would smooth peaks and dips, are left out.", "A reflectance is a flat surface's at normal incidence, and the colour is that of its mirror reflection in daylight. They and ε are means over polarisations. The film is free-standing and has that mean ε, and the sunlight is AM1.5G. The sphere is far smaller than the wavelength, and a value for a range is a mean over photon energy.", "The lowest plasmon is taken as the first energy at which ε₁ rises through zero with an ε₂ under 2, or under 5 if that zero is sharp. The strongest peak of energy loss can lie far higher. Over 8 eV ε₁ often grazes zero, so the plasmon can be many eV wide, and another zero could have counted. Its energy hasn't been tested against measurement."], "structure": {"cell": {"a": 18.492, "b": 4.166, "c": 8.509, "beta": 105.14}, "sites": [["Y", "4i", 0.1609, 0, 0.6031], ["Y", "4i", 0.1734, 0, 0.0652], ["Y", "4i", 0.4903, 0, 0.2663], ["Si", "4i", 0.3343, 0, 0.1697], ["Te", "2a", 0, 0, 0], ["Te", "4i", 0.3355, 0, 0.6658], ["S", "2c", 0, 0, 0.5]], "relaxed_in": "r²SCAN+rVV10", "starting_structure": "a calculated one from the Alexandria database"}, "values": {"unscreened_plasma_energy_of_free_electrons_eV": 3.49, "least_unscreened_plasma_energy_over_polarisations_eV": 2.67, "polarisation_of_plasmon_and_onset": "in the direction in which the crystal conducts best", "lowest_plasmon_eV": 15.74, "interband_onset_eV": null, "reflectance_percent": {"450 nm": 30, "550 nm": 32, "633 nm": 37, "650 nm": 37}, "permittivity_at_633_nm": {"ε1": 4.9, "ε2": 10}, "interband_ε2": {"0.5 eV": 6.7, "0.75 eV": 2.6, "1 eV": 2.3, "1.25 eV": 4.9, "1.5 eV": 10, "2 eV": 9.6, "3 eV": 7.3, "5 eV": 8.9}, "colour_CIELAB": {"L*": 64, "a*": 3, "b*": 3, "C*": 4}, "sunlight_absorbed_by_an_opaque_piece_percent": 62, "daylight_through_a_10_nm_film_percent": 46, "width_of_hyperbolic_range_eV": 0.15, "absorption_of_a_small_sphere_in_water_um2_per_um3": {"400 to 700 nm": 16, "700 to 1350 nm": 8.6}, "mean_interband_ε2_from_800_to_2500_nm": 4.8}, "ground_state": {"method": "r²SCAN+rVV10", "program": "dft", "energy_above_hull_meV_per_atom": 19, "magnetic_order": "none"}, "notes_on_the_results": {"notes": ["The free electrons' plasma energy is 3.49 eV (3.9 along b, 3.7 at 46° from a and 2.7 at 31° from c). The plasmon is given for light polarised in the direction in which the crystal conducts best. That polarisation's ε₁ first rises through zero at 1.03 eV, but with an ε₂ of 4.2 that is too damped to count as a plasmon. With such a loss a zero counts only if its width is under a fifth of its energy, and this one's width is 0.21 eV, which depends on the assumed damping. The lowest zero that is sharp, or has little loss, is the plasmon at 15.74 eV.", "Up to 8 eV, the mean ε₂ of the transitions between bands has local peaks of 11 at 1.6 eV and 9.3 at 4.7 eV. For light polarised in the direction in which the crystal conducts best, the ε₂ of the transitions between bands is already over 1 at 0.3 eV, the lowest energy that is looked at, so no onset is given. A clear window, in which it stays under 1 just above the plasmon, is looked for only where the plasmon lies under 5 eV.", "Between 0.5 and 5 eV, a small sphere of it in water absorbs with its most prominent peak at 0.97 eV, where its cross-section for each volume is 17 μm² per μm³ and ε is −2.6 + 4.0i for the polarisation that absorbs most. By 5 eV that cross-section has risen further, to 42. The sphere's plasmon needs ε₁ near −3.5 and a small ε₂.", "From 0.81 eV to 0.96 eV the crystal is hyperbolic: ε₁ is negative for one polarisation and positive for another, and in both larger in size than ε₂. The loss matters least at 0.86 eV, where ε is −9.3 + 5.3i at 49° from a and 4.5 + 2.4i at 34° from c. Its lower end is set by the positive ε₁, and just beyond it ε is 2.3 + 2.6i at 34° from c. Its upper end is set by the negative ε₁, and just beyond it ε is −3.9 + 4.2i at 50° from a."]}, "run_times": {"this_property": ["r²SCAN+rVV10 single point with independent-particle optics (12 atoms, 192 k-points, 96-point k-mesh for the optics, 182 bands, k·p interpolation between the k-points): 51 s on 16 vCPUs (AMD EPYC)."]}}